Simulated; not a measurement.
{"formula": "TaN", "space_group": "Fm-3m", "property": "dilute substitutional solute", "of": {"solute": "Mn"}, "method": {"name": "r²SCAN supercell, relaxed in a fixed cell and corrected for its strain", "program": "dft", "known_error": "In pure non-magnetic metals, plain r²SCAN missed 22 measured heats of solution by 0.13 eV on average and up to 0.5, 32 changes of volume by 0.6 Å³ and up to 3.8, with transition metals' the worst, and 18 bindings with a vacancy by 0.07 eV and up to 0.2, and all three heats at saturation were 0.3 to 0.7 eV too high; no compound was checked."}, "notes": ["One atom of Mn took the place of one of Ta or N in a supercell of 54 atoms that repeats every 9.3 Å, and the atoms were relaxed in the fixed cell. Each of two unlike sites was calculated.", "No site between the atoms was calculated. Each relaxation kept its starting symmetry, so a lower form with less would have been missed. Zero-point motion and the entropy of vibrations are left out.", "The values leave out spin–orbit coupling."], "structure": {"cell": {"a": 4.396}, "sites": [["Ta", "4a", 0, 0, 0], ["N", "4b", 0.5, 0.5, 0.5]], "relaxed_in": "r²SCAN", "starting_structure": "a calculated one from the Materials Project"}, "values": {"replaces": "Ta", "heat_of_solution_from_its_element_eV": -0.77, "chemical_potential_of_the_replaced_atom_for_that_heat_from_its_element_eV": -0.6, "heat_of_solution_at_saturation_eV": -0.77, "change_of_volume_Å3_per_solute_atom": -2.0, "solute_moment_μB": 3.9}, "ground_state": {"method": "r²SCAN", "program": "dft", "energy_above_hull_meV_per_atom": 397, "magnetic_order": "none"}, "notes_on_the_results": {"notes": ["Its heat of solution on Ta is −0.77 eV, counted from antiferromagnetic δ-Mn (space group Im-3m, lower in r²SCAN than its usual form), so dissolving it gives off heat. That is for the growth of the host that favours the solute most, with a chemical potential, counted from the element at 0 K, of −0.60 eV for Ta, in equilibrium with solid Ta₅N₆ from the Materials Project. It would be 2.97 eV on N, in the growth that favours each. None of the compounds of Mn that were calculated would form first in that growth, so the heat at saturation is the same. With little or no cost even then, it may dissolve far beyond the dilute limit, or form a compound that isn't listed. The host lies 289 meV per atom above its competing phases, which set the chemical potentials. Its own atoms' are on average that much higher, and one element's may be several times that, which would shift the heats.", "Relaxing moves the nearest atoms: 6 N by 0.01 Å inwards on average. By the cell's stress and the host's bulk modulus, each atom of Mn would shrink the crystal by 2.0 Å³, or 18% of a mean atom's volume. The Mn has a moment of 3.92 μB. A real solute's may fluctuate or be screened, which this calculation can't show, and its size and heat depend on it. The cell has a net moment of 4.50 μB, along the solute's.", "The remaining notes are on the crystal's structure and ground state.", "The crystal lies 397 meV per atom above another structure of this formula, a measured one (COD 2106407) in space group P-62m."]}, "run_times": {"this_property": ["Choice of a supercell: 3 s on 16 vCPUs (Intel Xeon).", "r²SCAN single point, 3 runs (2 atoms, 21×21×21 k-mesh): 3 to 5 s each on 4 vCPUs, summing to 12 s.", "r²SCAN single point, 6 runs (54 atoms): from 16 s (3×3×3 k-mesh, spin-polarised) to 44 s (7×7×7 k-mesh, spin-polarised) on 16 vCPUs, summing to 2.6 min.", "r²SCAN relaxation in a fixed cell, 7 runs (54 atoms, 3×3×3 k-mesh): from 14 s (6 steps) to 41 s (spin-polarised, 11 steps) on 16 vCPUs (AMD EPYC), summing to 2.8 min.", "Together these used 88 vCPU-minutes.", "Its runs, timed or not, include those on the perfect crystal, but not any shared ones behind its elements' energies and its competing phases."]}}